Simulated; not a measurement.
{"formula": "CrCoRh", "space_group": "Cmcm", "property": "orbital make-up of the electronic states", "method": {"name": "r²SCAN, with Löwdin's projections of the states", "program": "our DFT code", "known_error": "In our tests on 61 crystals, our DFT code and VASP agreed within 0.05 eV on a centre and 1 point on a share nine times in ten, but another choice of orbitals often changes a share by 10 to 60% of itself, and typically moves a centre by 0.1 eV, or by 0.3 for an early metal's d and 0.7 for a metal's p."}, "notes": ["Our DFT code projects the states on free atoms' orbitals, made orthogonal by Löwdin's method, and our own script averages over energy, so counts and shares are approximate.", "A shell's centre is the mean energy of the middle 80% of its filled states, over all its element's atoms, and its marks are the means around their 10% and 90% points. Its count includes its share of the bonds, so a formally empty shell has one too.", "Energies are from the Fermi level, and states are counted down to −12 eV, or −17 for Cr 3d. A shell may have gaps between its marks, so its centre is a mean and needn't be a level. Weight in a distant band can pull a mark far out, and the centre too.", "Densities of states are of both spins, and are converged to about 5%, except beside narrow peaks and in dips. Those at the Fermi level are averaged over about 0.1 eV, so beside a steep edge they take in its tail.", "The rest of the states lies in shells that aren't named, such as most elements' outer s, or in no orbital, as between the atoms. Most metals' empty p shells aren't projected on, so their neighbours' counts and shares take in part of that weight.", "The remaining notes are on the crystal's structure and ground state.", "r²SCAN puts the magnetic metals Cr, Fe and Co too low in energy beside many of their compounds, so one that has been made can seem unstable, most of all where that element is among its competing phases.", "r²SCAN can give a metal moments that are too large, or that the real one lacks, and can choose the wrong order.", "r²SCAN's large moments on Cr made several metals' volumes over 5% too large in our tests."], "caution": "The crystal's structure or ground state is in some doubt; see the notes after the results.", "values": {"filled_shells": {"Cr 3d": {"electrons_per_atom": 5.0, "centre_eV": -2.11, "lower_mark_eV": -4.5, "upper_mark_eV": -0.5}, "Co 3d": {"electrons_per_atom": 7.7, "centre_eV": -2.56, "lower_mark_eV": -4.6, "upper_mark_eV": -0.6}, "Rh 4d": {"electrons_per_atom": 8.3, "centre_eV": -3.11, "lower_mark_eV": -5.0, "upper_mark_eV": -0.9}}, "states_at_the_fermi_level_per_eV_per_atom": 0.84, "mean_states_per_eV_per_atom_in_ranges_from_the_fermi_level": {"−1.5 to 0 eV": 1.36, "−0.3 to 0 eV": 1.03, "0 to 0.3 eV": 0.7, "0 to 1.5 eV": 0.89}, "shares_at_the_fermi_level_percent": {"Co 3d": 41, "Cr 3d": 26, "Rh 4d": 20, "the rest": 12}, "states_at_the_fermi_level_per_eV_per_atom_of_its_element": {"Cr 3d": 0.65, "Co 3d": 1.04, "Rh 4d": 0.52}}, "structure": {"cell": {"a": 2.69, "b": 13.497, "c": 4.209}, "sites": [["Cr", "4c", 0, 0.0586, 0.25], ["Co", "4c", 0, 0.7266, 0.25], ["Rh", "4c", 0, 0.3881, 0.25]], "relaxed_in": "r²SCAN", "starting_structure": "a calculated one from the Alexandria database"}, "ground_state": {"method": "r²SCAN", "program": "our DFT code", "energy_above_hull_meV_per_atom": 163, "magnetic_order": "antiferromagnetic"}, "notes_on_the_results": {"notes": ["Within 1.5 eV of the Fermi level the density of states, per eV and atom and averaged over about 0.1 eV, is highest (1.70) at −1.35 eV. Within 1.5 eV of the Fermi level it is lowest (0.61) at +1.35 eV.", "The remaining notes are on the crystal's structure and ground state.", "In its magnetic order, a distortion shifts atoms by up to 0.04 Å, which is averaged out in the structure that is given."]}, "run_times": {"this_property": ["Our DFT code, r²SCAN single point with density of states (12 atoms, 378 k-points, 2,080-point k-mesh for the density of states, spin-polarised): 2.5 min on 16 vCPUs (Intel Xeon)."]}}